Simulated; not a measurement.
{"formula": "CuPdP2O7", "space_group": "C2/c", "property": "electric field gradients and quadrupole couplings", "method": {"name": "r²SCAN+U (U = 3 eV on Cu)", "program": "dft", "known_error": "In our tests on 74 crystals, none a known magnet or with a U, 83 quadrupole couplings lay typically 10% from the measured ones, but small ones can be far off, and in four salts with nearly degenerate d orbitals Fe's Mössbauer splittings were mostly 1.6 to 3 times too large."}, "notes": ["The gradients are for atoms at rest. Vzz is the tensor's principal value of largest size. A coupling is the size of eQVzz/h, for the isotope's tabulated quadrupole moment Q (Stone, IAEA, INDC(NDS)-0833, 2021). A site's number counts its element's sites in the structure's order.", "The gradients are those of the magnetic state, whose order, uneven filling of the orbitals or slight distortion can give a site a gradient or an asymmetry that the structure's symmetry forbids. Where it makes a site's atoms differ, the largest is given. An NQR line leaves out the hyperfine field of that order, which would split it.", "The remaining notes are on the crystal's structure and ground state.", "In our tests on ten oxides and oxychlorides of divalent Cu, the gap in r²SCAN with a U missed measured ones by 0.4 eV on average, and was from 1.0 too narrow to 0.4 too wide.", "r²SCAN+U can choose the wrong magnetic order, or give one to a crystal that really has none.", "Where Cu is beyond divalent, the gap and the moments can be false: r²SCAN with a U gave both to LaCuO₃, whose films are paramagnetic metals (Wang et al., arXiv:2504.07369, 2025)."], "caution": "The crystal's structure or ground state is in some doubt; see the notes after the results.", "structure": {"cell": {"a": 12.959, "b": 5.145, "c": 8.156, "beta": 99.4}, "sites": [["Cu", "4c", 0.25, 0.25, 0], ["Pd", "4a", 0, 0, 0], ["P", "8f", 0.1114, 0.3716, 0.2657], ["O", "4e", 0, 0.5137, 0.25], ["O", "8f", 0.1126, 0.265, 0.0872], ["O", "8f", 0.1154, 0.159, 0.3957], ["O", "8f", 0.1941, 0.4238, 0.8006]], "relaxed_in": "r²SCAN+U (U = 3 eV on Cu)", "starting_structure": "a guess, made by putting other elements into another crystal's structure, and relaxing or resizing it with learned potentials"}, "values": {"sites": {"Cu": {"Vzz_1e21_V_per_m2": -14.2, "asymmetry": 0.09, "Vzz_axis": "at 88° to its shortest bond (to O)", "isotope": "63Cu", "quadrupole_coupling_size_MHz": 75.5, "highest_NQR_line_MHz": 37.8}, "Pd": {"Vzz_1e21_V_per_m2": null}, "P": {"Vzz_1e21_V_per_m2": 5.25, "asymmetry": 0.62}, "O1": {"Vzz_1e21_V_per_m2": 12.4, "asymmetry": 0.62, "isotope": "17O", "quadrupole_coupling_size_MHz": 7.7, "highest_NQR_line_MHz": 2.17}, "O2": {"Vzz_1e21_V_per_m2": -11.2, "asymmetry": 0.5, "isotope": "17O", "quadrupole_coupling_size_MHz": 6.9, "highest_NQR_line_MHz": 1.98}, "O3": {"Vzz_1e21_V_per_m2": 10.6, "asymmetry": 0.62, "isotope": "17O", "quadrupole_coupling_size_MHz": 6.58, "highest_NQR_line_MHz": 1.85}, "O4": {"Vzz_1e21_V_per_m2": 9.63, "asymmetry": 0.37, "isotope": "17O", "quadrupole_coupling_size_MHz": 5.96, "highest_NQR_line_MHz": 1.74}}}, "ground_state": {"method": "r²SCAN+U", "program": "dft", "energy_above_hull_meV_per_atom": 0, "magnetic_order": "ferromagnetic", "kind_of_order_is_decided_in_this_method": false}, "notes_on_the_results": {"notes": ["In 10²¹ V/m², Vzz comes out as −28.8 (asymmetry 0.16) at Pd. That isn't given as a value, since it's what is left of large parts that cancel, on which our codes have disagreed.", "Among the atoms of Cu, Vzz lies along 2 different directions.", "By Löwdin's projections, Cu's d orbitals hold 9.22 electrons, and dxy + dx²−y² − (dxz + dyz)/2 − dz² is −0.69, with z along the axis of Vzz. These counts move charge from anions to cations, so they compare only between sites with like neighbours, and to about 0.03 electron. A positive imbalance makes Vzz more positive, but uneven p orbitals, which aren't counted, often outweigh it.", "The remaining notes are on the crystal's structure and ground state.", "The magnetic order is undecided, since the lowest states are too close to rank with confidence.", "The gap depends on the order: in r²SCAN+U and on the same k-points, another state, with opposed spins and no net moment, has a gap that is 0.16 eV wider.", "The electrons with a U may settle in several states, and this is the lowest that a search found in this cell."]}, "run_times": {"this_property": ["r²SCAN+U single point with electric field gradients (22 atoms, 160 k-points, spin-polarised): 37 s on 16 vCPUs (AMD EPYC).", "r²SCAN+U single point (22 atoms, 160 k-points, spin-polarised): 45 s on 16 vCPUs (AMD EPYC).", "Together these used 22 vCPU-minutes."]}}